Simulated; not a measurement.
{"series": "Ions by the loss of H from BH₃₋ₙFₙ, in the gas", "what_changes": "the number of H ligands that F replaces, n", "about": "These values are gathered from the members' own records, and the series may have further members that aren't given here. A pair of members is compared in the methods that have both. The methods disagree on it if two put it in opposite orders, each by more than any stated margin, and it's otherwise too close to tell if one is within that margin. Signs are counted likewise. A percentage is null where the mean size is within the margin. Agreement between methods doesn't show that they're right.", "quantities": [{"quantity": "the threshold at 0 K of dissociative attachment, with the electron on what is lost, in eV", "methods_and_checks": ["A threshold is the least energy that an electron has to bring for the parts at rest, with no barrier or resonance calculated, and a negative one means that the step gives out energy. Single points in PySCF, in a triple-zeta basis with diffuse functions (quadruple zeta for CCSD(T)), on ωB97X-D3(BJ) structures, with a shared spin–orbit shift and, unless the value is vertical, zero-point energy. A member may never have been made. Each ion has the lowest form that any start reached. Other isomers weren't searched for, and may lie lower. Thresholds of attachment aren't checked against measurements."], "members": [{"member": "e⁻ + BH3 → BH2 + H⁻", "ωB97M-V": 3.76, "PBE0-D3(BJ)": 3.73, "r²SCAN-D4": 3.6, "B2GP-PLYP-D3(BJ)": 3.9, "CCSD(T)": 3.75}, {"member": "e⁻ + BH2F → BHF + H⁻", "ωB97M-V": 3.72, "PBE0-D3(BJ)": 3.69, "r²SCAN-D4": 3.55, "B2GP-PLYP-D3(BJ)": 3.88, "CCSD(T)": 3.73}, {"member": "e⁻ + BHF2 → BF2 + H⁻", "ωB97M-V": 3.9, "PBE0-D3(BJ)": 3.85, "r²SCAN-D4": 3.71, "B2GP-PLYP-D3(BJ)": 4.04, "CCSD(T)": 3.92}], "agreement": {"margin": 0.05, "all methods": {"on_each_member's_sign": {"agree": 3, "disagree": 0}, "on_each_pair's_order": {"agree": 2, "disagree": 0, "too_close_to_tell": 1}}, "PBE0-D3(BJ) against ωB97M-V": {"on_each_member's_sign": {"agree": 3, "disagree": 0}, "on_each_pair's_order": {"agree": 2, "disagree": 0, "too_close_to_tell": 1}, "mean_difference": -0.0367, "mean_absolute_difference_as_percent_of_the_mean_size": 1.0, "mean_absolute_difference_in_changes_between_members_as_percent_of_their_mean_size": 11.1}, "r²SCAN-D4 against ωB97M-V": {"on_each_member's_sign": {"agree": 3, "disagree": 0}, "on_each_pair's_order": {"agree": 2, "disagree": 0, "too_close_to_tell": 1}, "mean_difference": -0.173, "mean_absolute_difference_as_percent_of_the_mean_size": 4.6, "mean_absolute_difference_in_changes_between_members_as_percent_of_their_mean_size": 16.7}, "B2GP-PLYP-D3(BJ) against ωB97M-V": {"on_each_member's_sign": {"agree": 3, "disagree": 0}, "on_each_pair's_order": {"agree": 2, "disagree": 0, "too_close_to_tell": 1}, "mean_difference": 0.147, "mean_absolute_difference_as_percent_of_the_mean_size": 3.9, "mean_absolute_difference_in_changes_between_members_as_percent_of_their_mean_size": 11.1}, "CCSD(T) against ωB97M-V": {"on_each_member's_sign": {"agree": 3, "disagree": 0}, "on_each_pair's_order": {"agree": 2, "disagree": 0, "too_close_to_tell": 1}, "mean_difference": 0.00667, "mean_absolute_difference_as_percent_of_the_mean_size": 0.4, "mean_absolute_difference_in_changes_between_members_as_percent_of_their_mean_size": 16.7}}}, {"quantity": "the threshold at 0 K of dissociative ionisation, in eV", "methods_and_checks": ["A threshold is the least energy that an electron has to bring for the parts at rest, with no barrier or resonance calculated, and a negative one means that the step gives out energy. Single points in PySCF, in a triple-zeta basis with diffuse functions (quadruple zeta for CCSD(T)), on ωB97X-D3(BJ) structures, with a shared spin–orbit shift and, unless the value is vertical, zero-point energy. A member may never have been made. Each ion has the lowest form that any start reached. Other isomers weren't searched for, and may lie lower. The check that follows covers only the members that are marked as within it. On 16 measured thresholds of dissociative ionisation (of halomethanes, three hydrides and three carbonyls), ωB97M-V is off by a mean of 0.25 eV (2.1%), which passes the limit of 3% that was set beforehand, as do its trends."], "members": [{"member": "e⁻ + BH3 → BH2⁺ + H + 2 e⁻", "ωB97M-V": 12.68, "PBE0-D3(BJ)": 12.74, "r²SCAN-D4": 12.83, "B2GP-PLYP-D3(BJ)": 12.61, "CCSD(T)": 12.69}, {"member": "e⁻ + BH2F → BHF⁺ + H + 2 e⁻", "ωB97M-V": 12.31, "PBE0-D3(BJ)": 12.37, "r²SCAN-D4": 12.39, "B2GP-PLYP-D3(BJ)": 12.31, "CCSD(T)": 12.36}], "agreement": {"margin": 0.05, "all methods": {"on_each_member's_sign": {"agree": 2, "disagree": 0}, "on_each_pair's_order": {"agree": 1, "disagree": 0}}, "PBE0-D3(BJ) against ωB97M-V": {"on_each_member's_sign": {"agree": 2, "disagree": 0}, "on_each_pair's_order": {"agree": 1, "disagree": 0}, "mean_difference": 0.06, "mean_absolute_difference_as_percent_of_the_mean_size": 0.5, "mean_absolute_difference_in_changes_between_members_as_percent_of_their_mean_size": 0.0}, "r²SCAN-D4 against ωB97M-V": {"on_each_member's_sign": {"agree": 2, "disagree": 0}, "on_each_pair's_order": {"agree": 1, "disagree": 0}, "mean_difference": 0.115, "mean_absolute_difference_as_percent_of_the_mean_size": 0.9, "mean_absolute_difference_in_changes_between_members_as_percent_of_their_mean_size": 18.9}, "B2GP-PLYP-D3(BJ) against ωB97M-V": {"on_each_member's_sign": {"agree": 2, "disagree": 0}, "on_each_pair's_order": {"agree": 1, "disagree": 0}, "mean_difference": -0.035, "mean_absolute_difference_as_percent_of_the_mean_size": 0.3, "mean_absolute_difference_in_changes_between_members_as_percent_of_their_mean_size": 18.9}, "CCSD(T) against ωB97M-V": {"on_each_member's_sign": {"agree": 2, "disagree": 0}, "on_each_pair's_order": {"agree": 1, "disagree": 0}, "mean_difference": 0.03, "mean_absolute_difference_as_percent_of_the_mean_size": 0.2, "mean_absolute_difference_in_changes_between_members_as_percent_of_their_mean_size": 10.8}}}, {"quantity": "the threshold at 0 K of dissociative attachment, with the electron on what remains, in eV", "methods_and_checks": ["A threshold is the least energy that an electron has to bring for the parts at rest, with no barrier or resonance calculated, and a negative one means that the step gives out energy. Single points in PySCF, in a triple-zeta basis with diffuse functions (quadruple zeta for CCSD(T)), on ωB97X-D3(BJ) structures, with a shared spin–orbit shift and, unless the value is vertical, zero-point energy. A member may never have been made. Each ion has the lowest form that any start reached. Other isomers weren't searched for, and may lie lower. Thresholds of attachment aren't checked against measurements."], "members": [{"member": "e⁻ + BH3 → BH2⁻ + H", "note": "The singlet of BH2⁻ lies too close to its triplet to be sure of its spin.", "ωB97M-V": 4.25, "PBE0-D3(BJ)": 3.91, "r²SCAN-D4": 3.8, "B2GP-PLYP-D3(BJ)": 4.26, "CCSD(T)": 4.22}, {"member": "e⁻ + BH2F → BHF⁻ + H", "ωB97M-V": 4.1, "PBE0-D3(BJ)": 4.09, "r²SCAN-D4": 4.11, "B2GP-PLYP-D3(BJ)": 4.21, "CCSD(T)": 4.12}], "agreement": {"margin": 0.05, "all methods": {"on_each_member's_sign": {"agree": 2, "disagree": 0}, "on_each_pair's_order": {"agree": 0, "disagree": 1}}, "PBE0-D3(BJ) against ωB97M-V": {"on_each_member's_sign": {"agree": 2, "disagree": 0}, "on_each_pair's_order": {"agree": 0, "disagree": 1}, "mean_difference": -0.175, "mean_absolute_difference_as_percent_of_the_mean_size": 4.2, "mean_absolute_difference_in_changes_between_members_as_percent_of_their_mean_size": 220.0}, "r²SCAN-D4 against ωB97M-V": {"on_each_member's_sign": {"agree": 2, "disagree": 0}, "on_each_pair's_order": {"agree": 0, "disagree": 1}, "mean_difference": -0.22, "mean_absolute_difference_as_percent_of_the_mean_size": 5.5, "mean_absolute_difference_in_changes_between_members_as_percent_of_their_mean_size": 306.7}, "B2GP-PLYP-D3(BJ) against ωB97M-V": {"on_each_member's_sign": {"agree": 2, "disagree": 0}, "on_each_pair's_order": {"agree": 0, "disagree": 0, "too_close_to_tell": 1}, "mean_difference": 0.06, "mean_absolute_difference_as_percent_of_the_mean_size": 1.4, "mean_absolute_difference_in_changes_between_members_as_percent_of_their_mean_size": 66.7}, "CCSD(T) against ωB97M-V": {"on_each_member's_sign": {"agree": 2, "disagree": 0}, "on_each_pair's_order": {"agree": 1, "disagree": 0}, "mean_difference": -0.005, "mean_absolute_difference_as_percent_of_the_mean_size": 0.6, "mean_absolute_difference_in_changes_between_members_as_percent_of_their_mean_size": 33.3}}}]}